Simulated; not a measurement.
{"material": "amorphous Si₅₆Al₂₄B₂₀ oxynitride with 49% N", "nominal_atomic_percent": {"Al": 9.88, "B": 8.23, "N": 28.83, "O": 30.01, "Si": 23.05}, "how_its_cells_were_made": "The learned potential PET-MAD-S 1.6 cooled 6 melts of about 99 atoms (starting temperature 4200 to 4500 K) at 120 K/ps, with its pressure corrected to DFT's, to 45% of their starting temperature, and then to 300 K in a few ps. VASP, in r²SCAN+rVV10 without spin, then relaxed each glass's atoms and volume at 0 K. Springs kept the hot anions from pairing. So fast a quench leaves more disorder than a real glass has, and the composition may really crystallise or unmix.", "caution": "Some of these results are doubtful; see the notes after them.", "cell": "Number 6 of 6. One cell's values scatter about the glass's.", "atoms_in_the_cell": {"Al": 10, "B": 8, "N": 28, "O": 29, "Si": 22}, "structure": {"method": "A learned potential's quench, last relaxed in r²SCAN+rVV10 by our DFT code.", "cubic_cell_side_angstrom": 10.378, "positions_angstrom": {"Al": [[3.55, 8.01, 1.07], [9.47, 10.0, 10.1], [9.61, 5.3, 9.04], [4.65, 7.37, 3.75], [0.97, 1.33, 1.51], [2.65, 1.17, 3.43], [1.91, 5.83, 0.89], [0.7, 8.66, 2.64], [1.81, 4.75, 6.87], [1.29, 1.61, 8.84]], "B": [[1.86, 9.58, 10.02], [5.39, 2.0, 3.0], [5.88, 4.32, 3.31], [8.53, 7.55, 8.52], [7.41, 4.93, 0.25], [2.03, 6.59, 3.32], [3.18, 6.72, 5.7], [9.96, 6.34, 4.03]], "N": [[5.31, 5.38, 8.41], [0.46, 6.05, 10.14], [10.02, 7.77, 4.03], [0.88, 0.32, 10.13], [8.2, 9.58, 3.26], [5.02, 3.4, 2.6], [5.93, 5.83, 3.38], [4.49, 1.33, 3.86], [5.43, 9.86, 6.15], [8.59, 4.41, 10.34], [10.06, 2.54, 8.83], [8.18, 6.28, 8.31], [3.11, 9.62, 0.31], [1.56, 8.33, 9.33], [6.25, 5.53, 0.6], [7.46, 2.08, 9.96], [1.99, 7.35, 2.09], [4.08, 3.86, 10.32], [9.32, 8.5, 9.0], [6.61, 1.41, 2.39], [1.18, 2.44, 3.55], [5.06, 7.79, 1.93], [2.92, 1.81, 1.53], [2.35, 6.51, 6.88], [3.0, 6.6, 4.29], [7.85, 10.05, 0.59], [2.4, 4.49, 2.14], [9.99, 8.63, 1.11]], "O": [[8.97, 5.47, 4.34], [7.14, 1.05, 5.01], [0.22, 0.34, 5.1], [2.77, 0.28, 5.17], [6.93, 3.96, 4.1], [0.79, 5.68, 3.56], [5.26, 0.83, 0.2], [9.88, 2.69, 5.86], [8.27, 9.32, 5.98], [3.72, 8.65, 7.88], [7.38, 7.36, 4.64], [2.01, 4.2, 5.23], [1.37, 10.34, 2.67], [10.36, 4.66, 7.45], [7.9, 3.29, 7.57], [7.3, 0.75, 7.65], [6.8, 5.46, 6.15], [3.53, 6.39, 0.11], [6.31, 7.77, 7.62], [4.51, 7.26, 5.83], [1.39, 8.9, 6.67], [9.07, 1.76, 3.51], [7.76, 7.33, 1.74], [2.69, 3.65, 7.92], [3.13, 1.63, 9.31], [5.32, 2.51, 8.15], [1.49, 1.09, 7.25], [4.22, 9.04, 3.94], [9.88, 2.18, 1.07]], "Si": [[9.52, 3.19, 7.33], [5.0, 8.4, 6.93], [1.64, 4.11, 3.67], [1.45, 0.01, 6.12], [9.03, 2.75, 10.21], [2.22, 7.99, 7.76], [0.14, 7.7, 10.07], [6.79, 0.98, 0.74], [7.07, 0.01, 6.23], [4.79, 5.39, 9.95], [4.43, 10.32, 4.82], [8.33, 8.86, 1.71], [3.63, 3.44, 1.56], [10.28, 1.84, 4.54], [6.91, 2.19, 8.32], [3.67, 0.81, 0.33], [6.27, 6.7, 1.89], [3.93, 3.07, 8.79], [8.52, 8.49, 4.56], [6.57, 6.09, 7.61], [7.29, 5.63, 4.6], [7.74, 0.85, 3.51]]}}, "density": {"method": "The volume that VASP's r²SCAN+rVV10 gave after the learned potential's quench.", "known_error": "It was 4% from the measured density (root mean square) in 45 oxide glasses and dense films.", "g_per_cm3": 2.72}, "thermal_conductivity": {"method": "Calculated by the harmonic theory of Allen and Feldman, in r²SCAN+rVV10 without spin, by our plane-wave PAW DFT code. That relaxed the cell's atoms again at its volume, to 0.003 eV/Å, and found its force constants by perturbation theory, at 500 eV and Γ. They were interpolated to 4×4×4 wavevectors, with the long-ranged forces of the Born charges. A mode's diffusivity sums its couplings to the others by the heat flux, and we gave that sum's delta function a Gaussian's standard deviation of 1.8 meV, which is four spacings of the lower half of the modes. The modes have Bose–Einstein statistics, and the structure is frozen at every temperature. Anharmonicity, the long free paths of sound waves, any electrons' heat and a film's interfaces are left out.", "known_error": "It usually reads low, and it failed its check on films. For about 55 bulk oxide glasses at room temperature, it gave a median 0.8 of the measured value, and 0.65 to 1.1 for eight in ten. About a quarter of those were measured as diffusivities, which we multiplied by our own heat capacities. For 19 oxide and nitride films the median was 0.8 too, but that range was 0.5 to 1.6, and it predicted the changes between one laboratory's films no better than assuming none. In–Zn and In–Ga–Zn oxides read 0.45 to 0.75, and no oxide of Hf or Zr could be checked. Other temperatures are nearly unchecked, and the cold values can be much lower still, as Si₃N₄'s was at 100 K.", "cautions": ["Some of these results are doubtful; see the notes after them."], "at_300_k_w_per_m_k": 1.17, "along_x_y_and_z_at_300_k_w_per_m_k": [1.31, 1.13, 1.08], "by_temperature_w_per_m_k": {"100 K": 0.468, "150 K": 0.726, "200 K": 0.921, "250 K": 1.06, "300 K": 1.17, "400 K": 1.32, "500 K": 1.41, "600 K": 1.46}, "notes_on_the_results": {"cautions": ["In this cell, halving or doubling the Gaussian changes the value at 100 K by 11%."]}}, "dielectric_response": {"method": "Perturbation theory in r²SCAN+rVV10 by our DFT code, on a shifted 2×2×2 mesh, with the ions' part from the harmonic modes at Γ. One soft mode can dominate that part in a cell.", "known_error": "These weren't themselves checked against measurements. In 356 oxide cells both constants were a median 2% above those of a method in VASP, whose static constant erred by about 25% against measured oxides. That one was 1.6 to 1.8 times too high for five of nine films with much La or Zr, and only 0.4 to 0.6 of the four highest measured constants, those of Nb₂O₅, SrTa₂O₆, LaLuO₃ and a bismuth borate.", "electronic_dielectric_constant": 3.16, "static_dielectric_constant": 6.9, "mean_born_charges_e": {"Al": 2.77, "B": 2.02, "N": -2.2, "O": -1.88, "Si": 3.28}}, "notes_on_the_results": {"caution": ["In this cell, as last relaxed in r²SCAN+rVV10 by our DFT code, boron has only two neighbours within 2 Å at 2 of 8 sites. The learned potential's fast quench often leaves such atoms, which a real glass needn't have. In r²SCAN+rVV10, cells with them typically have a harmonic mode at 1,800 to 2,100 cm⁻¹, which cells without them lack."]}, "run_times": ["r²SCAN+rVV10 relaxation, perturbation theory with a field and Allen–Feldman sums in our DFT code (97 atoms): 324 s on 16 vCPUs (AMD EPYC)."]}